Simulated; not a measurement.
{"formula": "Rb4CoH6", "space_group": "Im-3m", "property": "relaxed structure and formation energy", "method": {"name": "r²SCAN", "program": "dft", "known_error": "On compounds other than oxides and halides in our tests, it missed measured formation enthalpies by 0.06 eV per atom and volumes by 1.6% on average. Its competing phases and elements may have used any of our builds. Put on one zero, their energies agreed within 0.13 meV per atom in nine of ten, but about one magnetic run in fifty ended in another state."}, "notes": ["A learned potential took the relaxation's first steps, and DFT finished it. No distortion of lower symmetry was looked for, except any that an order of spins or orbitals brings, so the crystal may be unstable against one.", "The hull is built from a list of measured and predicted phases of these elements, in the same method. Most of those were relaxed by a learned potential and then loosely by DFT, which in a few left the potential's cell as it was.", "In our tests the cohesive energies of 22 transition metals missed by 0.4 eV per atom on average, and a compound carries its elements' errors in proportion.", "The states at the Fermi level are averaged over about 0.1 eV.", "The formation energy leaves out zero-point energy, which matters with so much hydrogen.", "The formation energy is relative to bcc Rb, ferromagnetic fcc Co (lower in r²SCAN than its usual form) and H₂ molecules.", "Our list of phases has no other structure of this formula, so none was compared.", "r²SCAN puts the magnetic metals Cr, Fe and Co too low in energy beside many of their compounds, so this crystal's energy above the hull may be too high."], "values": {"formation_energy_eV_per_atom": -0.188, "energy_above_hull_meV_per_atom": 70, "cohesive_energy_eV_per_atom": 2.16, "band_gap_eV": 0.0, "states_at_fermi_level_per_eV_per_atom": 0.17, "unenhanced_sommerfeld_coefficient_mJ_per_K2_per_mol_of_atoms": 0.39, "density_g_per_cm3": 2.55, "volume_Å3_per_atom": 24.11, "magnetic_order": "none", "dimensions_of_bonding": 3, "is_polar": false, "nearest_neighbours_Å": {"Co–H": 1.57, "Rb–H": 2.9}, "neighbours": {"Rb": "6 H at 2.90 Å", "Co": "6 H at 1.57 Å [CoH₆ octahedron]", "H": "1 Co at 1.57 Å and 4 Rb at 2.90 Å"}, "shortest_distances_of_other_pairs_Å": {"Rb–Co": 3.51}, "lowest_mixture_of_other_formulas": [{"formula": "Rb3CoH6", "space_group": "Fm-3m", "share_of_atoms": 0.606, "formation_energy_eV_per_atom": -0.272, "structure_is_from": "Alexandria"}, {"formula": "RbH", "space_group": "Fm-3m", "share_of_atoms": 0.364, "formation_energy_eV_per_atom": -0.257, "structure_is_from": "the Materials Project"}, {"formula": "Co", "share_of_atoms": 0.03}], "energy_above_that_mixture_meV_per_atom": 70}, "structure": {"cell": {"a": 8.095}, "sites": [["Rb", "8c", 0.25, 0.25, 0.25], ["Co", "2a", 0, 0, 0], ["H", "12e", 0.194, 0, 0]], "relaxed_in": "r²SCAN", "before_relaxation": {"source": "a calculated one, made by putting other elements into a structure from the Materials Project or the Crystallography Open Database and relaxing it with the learned potential PET-OMat", "space_group": "Im-3m", "cell": {"a": 8.172}, "sites": [["Rb", "8c", 0.25, 0.25, 0.25], ["Co", "2a", 0, 0, 0], ["H", "12e", 0.1927, 0, 0]]}}, "notes_on_the_results": {"notes": ["No moments survive from a start with parallel spins.", "Its Fermi level lies about 1.1 eV above a gap of about 0.3 eV, with 1 electron between them for every 11 atoms."]}, "run_times": {"relaxation_and_ground_state": ["r²SCAN single point, 4 runs (11 atoms): from 10 s (7×7×7 k-mesh) to 12 s (5×5×5 k-mesh, spin-polarised, light settings) on 4 vCPUs (Intel Xeon), summing to 45 s.", "r²SCAN relaxation (11 atoms, 6×6×6 k-mesh, 4 steps): 6 s on 16 vCPUs (Intel Xeon).", "r²SCAN single point with band energies (11 atoms, 6×6×6 k-mesh, bands at 50 k-points): 29 s on 4 vCPUs (Intel Xeon).", "Together these used 6.5 vCPU-minutes."]}}